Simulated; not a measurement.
{"film": "amorphous In–Ga–Zn oxide (In:Ga:Zn = 10:1:1)", "defect": "an oxygen vacancy", "method": "Plane-wave PAW DFT in VASP 6.6.1, with the potentials In_d, Ga_d_GW, Zn, O and H, at 450 eV, in a periodic amorphous cell of about 72 metal atoms, made self-consistent at the one k-point (¼, ¼, ¼). Each run begins with a rough one in PBEsol, which in a charged cell gives a BRMIX warning, as it starts from neutral atoms. Every run is a single point at a structure that r²SCAN relaxed in our DFT code, in a cell that a learned potential had quenched. A defect's structure is a minimum from a search about one site. It needn't be the lowest there, nor its charge the stable one. The cell has one defect for about 100 O, and a uniform background cancels any charge. Its O are matched to the perfect film's by the least movement, which also names any vacant site, and a distance from the defect is from the nearest of that site and its H. The O K edge is the absorption of X-rays by one O's 1s electron, in the dipole approximation, as the mean of three polarisations. The cell is made self-consistent, without spin, with a whole 1s electron or half of one taken from that O and from the cell, in the meta-GGA r²SCAN or LAK. With that density held, the empty levels are found at four special k-points. A line's energy is its level, plus the cost in total energy of the whole hole in the same functional, plus one constant for each method, which puts crystalline ZnO's highest peak at 537.6 eV, the median of seven published spectra, which span 1.1 eV. Lines are Gaussians, 1 eV wide at half height, and there are no vibrations or excitations of a second electron. Everything is for 528 to 548 eV. The edge is where the cross-section first reaches 0.25 Mb, the mean energy is weighted by it, and a peak is a maximum that stands out by 3% of the highest. An initial-state shift is the depth of r²SCAN's 1s level with no hole, less the mean in the perfect cell. For that, the levels of the half of the atoms that lie furthest from the defect are aligned with the perfect cell's. The O is the hydroxyl's, or at a vacancy the one within 4 Å whose level the vacancy changes most, up or down. It's compared with the O at the same site of the perfect film. A film's spectrum would be the mean over all its O. In, Ga and Zn count as bonded to O within 2.65, 2.35 and 2.5 Å, and to H within 2.45, 2.2 and 2.25, and H to O within 1.3.", "film's_making": "The film is modelled by 7 cubic, periodic and stoichiometric cells of 177 atoms, with no surface and no hydrogen of their own. A learned potential cooled each from a melt, at 30 K/ps from 1,900 to 700 K, at no pressure. Most compositions were cooled more slowly, but those like this one then tend to crystallise. 1 more of this film's cells was dropped for beginning to crystallise. r²SCAN relaxed the cells to zero pressure, though a cube keeps a shear stress of about 1 GPa, and aged them: it put a vacancy (neutral, and +2) or a proton at each O, or a hydride beside each metal atom, relaxed, undid that and relaxed again, and kept any form that was over 0.04 eV lower with no O–O or metal–metal bond. A wider search can still find lower ones. A sputtered or ALD film isn't made so, and its structure may differ.", "known_errors": "At three sites in r²SCAN with a whole hole, a 3×3×3 mesh in place of the four k-points changed the cross-section by 1% on average, and moved the edge and peaks by at most 0.1 eV, though a faint peak can come or go. No larger cell was tried, and no second code has repeated a spectrum.", "lab_check": "Six measured peaks of crystalline β-Ga₂O₃, In₂O₃ and Mg(OH)₂ were compared with our nearest ones. On the scale that we had fixed beforehand, from the highest peaks of ZnO and MgO, r²SCAN's with a whole hole were 1.0 eV off on average, or 30% of the peaks' spacing, which misses our bar of 15%. That matched different peaks of MgO, so after seeing the spectra we set the scale here on ZnO alone. On it the miss is 0.5 eV (15%) with a whole hole in either functional, which is no fresh test. Half a hole does as well on the oxides, but gives no separate first peak in the hydroxide. The heights weren't checked, and we found no measured spectrum of a film like these or of a defect.", "series": "O K edges: oxygen vacancies in amorphous In–Ga–Zn oxide (In:Ga:Zn = 10:1:1)", "cell": {"name": "cell 6, site 122", "atoms_with_no_defect": "In60 Ga6 Zn6 O105", "side_Å": 13.31, "film's_density_g/cm³": 6.57}, "charge": "0", "metals_about_the_vacant_site_in_the_perfect_film": "Ga2Zn", "atoms_within_4_Å_of_the_defect_or_described_below,_by_their_numbers_in_this_cell,_xyz_in_Å": "the vacant site: 0.00 0.00 0.00; Ga 61: 0.89 0.49 1.10; Ga 62: 0.79 -0.89 -1.19; Zn 69: -1.78 -0.60 0.90; O 78: -0.07 -1.12 1.87; O 121: 0.86 2.21 -0.08; O 106: -2.50 1.11 0.51; O 128: 0.44 -2.68 -0.64; O 92: 0.46 1.69 2.41; O 137: 0.12 -0.77 -2.91; O 147: 2.60 -0.31 -1.56; O 151: 2.71 0.12 1.49; Ga 65: -1.03 0.73 -2.94; O 83: 0.47 1.90 -2.70; O 156: -2.53 -0.40 -2.33; In 3: -0.72 3.20 -1.11; In 31: 2.39 1.91 -1.70; In 57: 0.99 -3.17 1.40; O 73: -2.88 -2.15 0.28; O 122: -2.10 2.26 -2.29", "about_this_form": ["In r²SCAN this form's highest filled level lies over the conduction edge or within 0.3 eV of it, so in a larger cell the band may take its electrons."], "O": "atom 92", "is": "the most changed O within 4 Å", "neighbours_(and_how_many_O_each_metal_has)": "Ga at 1.84 Å (4 O), In at 2.02 Å (6 O), In at 2.10 Å (6 O)", "from_the_defect_Å": 2.98, "in_the_perfect_film": "Ga at 1.80 Å (4 O), In at 2.07 Å (6 O), In at 2.10 Å (6 O)", "moved_from_there_Å": 0.13, "initial-state_shift_in_r²SCAN_eV": -0.58, "of_which_the_change_from_the_perfect_film_eV": -0.55, "absorption_in_the_perfect_film": {"cross-section_in_Mb_at_every_0.5_eV_from_528_eV": {"r²SCAN, whole hole": "0.00 0.00 0.00 0.00 0.00 0.01 0.03 0.08 0.15 0.26 0.43 0.68 1.10 1.26 0.94 0.77 0.83 0.82 0.74 0.72 0.68 0.67 0.67 0.63 0.64 0.67 0.62 0.54 0.47 0.40 0.33 0.28 0.26 0.28 0.33 0.33 0.28 0.24 0.24 0.23 0.24", "r²SCAN, half a hole": "0.00 0.00 0.00 0.00 0.01 0.03 0.07 0.11 0.16 0.23 0.32 0.56 0.98 1.16 0.95 0.85 0.94 0.94 0.88 0.83 0.86 0.90 0.84 0.80 0.83 0.82 0.79 0.76 0.67 0.54 0.41 0.36 0.36 0.39 0.40 0.34 0.29 0.28 0.26 0.26 0.28", "LAK, whole hole": "0.00 0.00 0.00 0.00 0.00 0.01 0.03 0.08 0.15 0.25 0.42 0.66 1.09 1.26 0.95 0.78 0.84 0.83 0.72 0.68 0.65 0.64 0.63 0.60 0.60 0.63 0.59 0.51 0.45 0.39 0.33 0.28 0.26 0.28 0.32 0.33 0.27 0.24 0.23 0.23 0.24"}, "peaks_in_eV_(and_Mb)": {"r²SCAN, whole hole": "534.4 (1.28), 536.2 (0.85), 540.5 (0.67), 545.3 (0.34)", "r²SCAN, half a hole": "534.4 (1.16), 536.2 (0.96), 538.4 (0.91), 540.1 (0.84), 544.8 (0.41)", "LAK, whole hole": "534.4 (1.27), 536.2 (0.85), 540.5 (0.63), 545.3 (0.33)"}, "edge_eV": {"r²SCAN, whole hole": 532.48, "r²SCAN, half a hole": 532.6, "LAK, whole hole": 532.5}, "mean_energy_eV": {"r²SCAN, whole hole": 538.43, "r²SCAN, half a hole": 538.79, "LAK, whole hole": 538.41}}, "absorption_with_the_defect": {"cross-section_in_Mb_at_every_0.5_eV_from_528_eV": {"r²SCAN, whole hole": "0.00 0.00 0.00 0.00 0.02 0.05 0.08 0.12 0.23 0.42 0.74 0.99 0.83 0.54 0.48 0.50 0.52 0.59 0.66 0.79 0.89 0.87 0.75 0.71 0.72 0.70 0.69 0.67 0.60 0.50 0.43 0.41 0.38 0.36 0.33 0.29 0.27 0.26 0.29 0.32 0.34", "r²SCAN, half a hole": "0.00 0.00 0.01 0.02 0.05 0.07 0.10 0.17 0.25 0.40 0.74 1.02 0.86 0.60 0.50 0.49 0.56 0.61 0.67 0.81 0.93 0.93 0.90 0.89 0.85 0.84 0.88 0.90 0.80 0.66 0.60 0.53 0.47 0.43 0.38 0.34 0.32 0.33 0.36 0.39 0.37", "LAK, whole hole": "0.00 0.00 0.00 0.01 0.02 0.05 0.08 0.12 0.22 0.40 0.71 0.96 0.84 0.56 0.49 0.50 0.52 0.58 0.66 0.77 0.86 0.83 0.72 0.69 0.70 0.66 0.64 0.62 0.57 0.49 0.43 0.41 0.38 0.35 0.32 0.28 0.26 0.26 0.29 0.33 0.34"}, "peaks_in_eV_(and_Mb)": {"r²SCAN, whole hole": "533.5 (1.00), 538.1 (0.90)", "r²SCAN, half a hole": "533.5 (1.02), 538.2 (0.94), 541.4 (0.91)", "LAK, whole hole": "533.6 (0.97), 538.1 (0.87)"}, "edge_eV": {"r²SCAN, whole hole": 532.07, "r²SCAN, half a hole": 532.01, "LAK, whole hole": 532.11}, "mean_energy_eV": {"r²SCAN, whole hole": 538.84, "r²SCAN, half a hole": 539.11, "LAK, whole hole": 538.83}}, "change_from_the_perfect_film_eV": {"edge": {"r²SCAN, whole hole": -0.41, "r²SCAN, half a hole": -0.59, "LAK, whole hole": -0.39}, "mean energy": {"r²SCAN, whole hole": 0.41, "r²SCAN, half a hole": 0.32, "LAK, whole hole": 0.42}}, "run_times": ["r²SCAN ground state, with core levels and field gradients, in VASP, 2 runs (176 to 177 atoms): 788 to 793 s each on 16 vCPUs (AMD EPYC).", "r²SCAN single point with a core hole, and its absorption at that density, in VASP, 2 runs (176 to 177 atoms): 2,601 to 3,727 s each on 16 vCPUs (AMD EPYC, Intel Xeon).", "r²SCAN single point with half a core hole, and its absorption at that density, in VASP, 2 runs (176 to 177 atoms): 2,576 to 2,762 s each on 16 vCPUs (AMD EPYC).", "LAK single point with a core hole, and its absorption at that density, in VASP, 2 runs (176 to 177 atoms): 1,718 to 2,822 s each on 16 vCPUs (AMD EPYC).", "LAK ground state, with core levels and field gradients, in VASP, 2 runs (176 to 177 atoms): 716 to 758 s each on 16 vCPUs (AMD EPYC, Intel Xeon)."]}